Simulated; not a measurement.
{"formula": "K3Y2CrSe6", "space_group": "C2/m", "property": "magnetic ordering temperature, exchange couplings and magnons", "method": {"name": "r²SCAN+rVV10 fit to collinear orders' energies, with a classical Monte Carlo", "program": "The DFT code and UppASD 6.0.2", "known_error": "On insulators in our tests, it came within a quarter of the measured ordering temperature for 8 of 17, and was mostly too high."}, "notes": ["These values belong to the calculated collinear order, which may well not be the real one, and another order would have others.", "The couplings are from the energies of collinear orders, with the relaxed crystal held. 10 runs were made, in cells of up to 24 atoms. The k-meshes have 16 to 20 points.", "The Curie–Weiss temperature is much rougher than an ordering temperature, and can have the wrong sign where couplings compete.", "A coupling's neighbours are the number of such pairs that an atom of its first site has, on average.", "With the same couplings, quantum spins S would have mean-field and Curie–Weiss temperatures (S + 1)/S times as large as these classical ones.", "For Cr, Mn, Fe and Ni, r²SCAN's couplings are about 1.2 to 2.2 times too strong (judging by Alaei et al., arXiv:2504.15764). Classical spins order too low, which partly hides that in the temperature.", "The remaining notes are on the crystal's structure and ground state.", "Without a U, the gap in r²SCAN+rVV10 of a compound with moments on an open d shell can be several times too narrow.", "r²SCAN+rVV10 can choose the wrong magnetic order, or give one to a crystal that really has none."], "caution": "Some of these results are doubtful; see the notes after them.", "structure": {"cell": {"a": 7.024, "b": 12.171, "c": 7.893, "beta": 107.38}, "sites": [["K", "2a", 0, 0, 0], ["K", "4g", 0, 0.3274, 0], ["Y", "4h", 0, 0.166, 0.5], ["Cr", "2d", 0, 0.5, 0.5], ["Se", "4i", 0.2584, 0, 0.7009], ["Se", "8j", 0.221, 0.3453, 0.699]], "relaxed_in": "r²SCAN+rVV10", "starting_structure": "a calculated one from the Alexandria database"}, "values": {"curie_temperature_K": 7.3, "mean_field_temperature_K": 15, "curie_weiss_temperature_K": 15, "model_keeps_the_order": true, "magnon_bandwidth_meV": 3.9, "mean_spins_with_what_they_induce_μB": {"Cr": 3.0}, "chief_couplings": [{"pair": "Cr–Cr", "distance_Å": 7.03, "neighbours": 2, "J_meV": 0.66}, {"pair": "Cr–Cr", "distance_Å": 7.03, "neighbours": 4, "J_meV": 0.65}]}, "ground_state": {"method": "r²SCAN+rVV10", "program": "dft", "energy_above_hull_meV_per_atom": 43, "magnetic_order": "ferromagnetic", "kind_of_order_is_decided_in_this_method": false}, "notes_on_the_results": {"notes": ["They are fitted to E = −Σ J e·e over pairs of unit vectors, so a positive J favours parallel spins. There are 4 couplings, out to 8.9 Å, which take in those of longer bonds. Of the couplings, 2 are too small to tell from none, and taken as none. The fit misses the energies by 0.11 meV per spin, where those energies span 2.8 meV per spin. So large a misfit could hide weak couplings that matter, so the results are rough.", "All of one atom's couplings add up to: Cr +3.91 meV.", "In the model this order is stable against every small turn, so no spiral, canting or other order lies lower.", "In one direction its order has next to no stiffness, since its layers or chains are hardly coupled or since couplings cancel, and a lone layer or chain of such spins never quite orders. So the Monte Carlo's figure is only an estimate: the temperature at which the order spreads across the finite sample that was simulated, or across one of its layers. Whether and where the real crystal orders would depend on its anisotropy and on quantum fluctuations, which are left out.", "The magnons are from linear spin-wave theory without anisotropy, and some spins twist almost freely, at least in one direction, so no stiffness is given for the long waves.", "The remaining notes are on the crystal's structure and ground state.", "The magnetic order is undecided, since the lowest states are too close to rank with confidence.", "The gap depends on the order: in r²SCAN+rVV10 and on the same k-points, another state, with opposed spins and no net moment, has a gap that is 0.07 eV wider."]}, "run_times": {"this_property": ["r²SCAN+rVV10 single point, 10 runs (24 atoms, spin-polarised): from 10 s (18 k-points) to 23 s (16 k-points) on 16 vCPUs, summing to 2.8 min.", "UppASD, classical Heisenberg Monte Carlo temperature scan with the model's ground state and spin waves (1 spin and 3 couplings per cell, supercells of some thousands of spins): 34 s on 16 vCPUs (Intel Xeon).", "Together these used 54 vCPU-minutes."]}}